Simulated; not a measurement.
{"formula": "MgZn3O4", "space_group": "Cm", "property": "Seebeck coefficient against doping and temperature", "of": {"carriers": "electrons"}, "method": {"name": "Boltzmann equation at a constant relaxation time, on r²SCAN's bands with spin–orbit coupling", "program": "The DFT code and BoltzTraP2 26.3.1"}, "notes": ["BoltzTraP2 interpolated the bands from 215 k-points that symmetry leaves distinct, and misses further points near the edges by about 1 meV.", "Each mass is that of one parabolic band with as many electrons and the same conductivity or Seebeck coefficient.", "The values without an axis are for grains of all orientations side by side. In so low a symmetry the axes are the conductivity's principal ones, which are found anew at each doping and temperature.", "While one sign of carrier conducts, the coefficient depends on how the relaxation time changes with energy, and not on its length. The second set of values has scattering in proportion to the density of states, which in doped crystals missed measurements by more, nearly always falling short, and sometimes had the wrong sign.", "The highest power factor is sought among the dopings of 10¹⁷ to 10²¹ per cm³ that give the coefficient the carriers' own sign, and leave the Fermi level within 0.5 eV of the gap.", "Doping only moves the Fermi level in the static crystal's bands, which is crude at 10²¹ per cm³. Phonon drag and polarons are left out, and whether the crystal can be so doped or so heated isn't calculated.", "The remaining notes are on the crystal's structure and ground state.", "The gap of an oxide of Zn, Cd, In or tetravalent Sn in r²SCAN is often half the real one."], "caution": "Some of these results are doubtful; see the notes after them.", "values": {"net_doping_per_cm3": [1e+18, 1e+19, 1e+20, 1e+21], "seebeck_coefficient_microvolt_per_K": {"300 K": [-316, -138, -38, null], "600 K": [-407, -217, -74, null], "900 K": [-462, -269, -106, null]}, "seebeck_coefficient_with_scattering_by_density_of_states_microvolt_per_K": {"300 K": [-266, -100, -19, null], "600 K": [-355, -169, -40, null], "900 K": [-407, -215, -63, null]}, "seebeck_coefficient_by_axis_microvolt_per_K": {"best conducting": {"300 K": [-316, -138, -38, null], "600 K": [-407, -217, -74, null], "900 K": [-462, -268, -107, null]}, "second": {"300 K": [-316, -138, -38, null], "600 K": [-408, -217, -74, null], "900 K": [-463, -269, -106, null]}, "third": {"300 K": [-316, -138, -38, null], "600 K": [-407, -217, -74, null], "900 K": [-463, -269, -106, null]}}, "conductivity_over_relaxation_time_1e18_per_ohm_m_s": {"300 K": [0.11, 1.1, 9.1, null], "600 K": [0.1, 1.0, 9.0, null], "900 K": [0.098, 0.97, 8.8, null]}, "conductivity_over_relaxation_time_by_axis_1e18_per_ohm_m_s": {"best conducting": {"300 K": [0.11, 1.1, 9.2, null], "600 K": [0.1, 1.0, 9.0, null], "900 K": [0.099, 0.98, 8.8, null]}, "second": {"300 K": [0.11, 1.1, 9.2, null], "600 K": [0.1, 1.0, 9.0, null], "900 K": [0.099, 0.97, 8.8, null]}, "third": {"300 K": [0.11, 1.0, 9.0, null], "600 K": [0.1, 1.0, 8.9, null], "900 K": [0.097, 0.96, 8.7, null]}}, "fermi_level_above_the_conduction_band_bottom_eV": {"300 K": [-0.03, 0.06, 0.28, null], "600 K": [-0.11, 0.02, 0.27, null], "900 K": [-0.22, -0.03, 0.26, null]}, "conductivity_mass_in_electron_masses": {"300 K": [0.26, 0.27, 0.31, null], "600 K": [0.27, 0.28, 0.31, null], "900 K": [0.29, 0.29, 0.32, null]}, "seebeck_mass_in_electron_masses": {"300 K": [0.25, 0.25, 0.27, null], "600 K": [0.26, 0.26, 0.27, null], "900 K": [0.26, 0.26, 0.28, null]}, "highest_power_factor_over_relaxation_time_1e10_W_per_m_K2_s": {"300 K": 2.0, "600 K": 5.6, "900 K": 10}, "doping_at_that_power_factor_per_cm3": {"300 K": 1e+19, "600 K": 3e+19, "900 K": 6e+19}, "seebeck_coefficient_at_that_power_factor_microvolt_per_K": {"300 K": -133, "600 K": -135, "900 K": -133}, "gap_of_these_bands_eV": 1.81}, "structure": {"cell": {"a": 11.784, "b": 3.25, "c": 5.609, "beta": 118.43}, "sites": [["Mg", "2a", 0, 0, 0], ["Zn", "2a", 0.2474, 0, 0.9094], ["Zn", "2a", 0.4985, 0, 0.495], ["Zn", "2a", 0.7481, 0, 0.4147], ["O", "2a", 0.0565, 0, 0.7219], ["O", "2a", 0.3064, 0, 0.3042], ["O", "2a", 0.5571, 0, 0.2204], ["O", "2a", 0.8096, 0, 0.8084]], "relaxed_in": "r²SCAN", "starting_structure": "a calculated one from the Materials Project"}, "ground_state": {"method": "r²SCAN", "program": "dft", "energy_above_hull_meV_per_atom": 25, "magnetic_order": "none"}, "notes_on_the_results": {"notes": ["The bands have a gap of 1.81 eV, against a gap of 1.82 eV without spin–orbit coupling.", "Within 0.3 eV of their bottom, the conduction bands have minima at Γ (one valley).", "A null Seebeck coefficient at one doping is where the Fermi level would lie over 0.5 eV beyond the gap, which wasn't calculated."], "on_the_method": {"known_error": "In our only tests with gaps over 1 eV in r²SCAN, on three oxides and TiCoSb, whose gaps reach 2.2 eV, it fell short of all 14 measured coefficients, typically by a third."}}, "run_times": {"this_property": ["r²SCAN+SOC single point with band energies, 3 runs (8 atoms, 96 k-points): from 11 s (bands at 85 k-points) to 14 s (bands at 112 k-points) on 16 vCPUs (AMD EPYC), summing to 36 s.", "BoltzTraP2, band interpolation and Boltzmann transport (8 atoms, 14 bands, 215 irreducible k-points): 10 s on 4 vCPUs (Intel Xeon).", "BoltzTraP2, band interpolation and search for valleys (8 atoms, 14 bands, 215 irreducible k-points): 5 s on 4 vCPUs (Intel Xeon).", "Together these used 11 vCPU-minutes."]}}